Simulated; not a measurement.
{"formula": "BiP", "space_group": "C2/m", "property": "optical response and colour of a metal", "method": {"name": "r²SCAN+rVV10", "program": "dft", "known_error": "In our tests on 21 metals, its reflectance near 633 nm missed the measured one by 4 percentage points in the median, but by 19 to 28 in copper, TiN and AuAl₂, and in an earlier test by 38 in VN."}, "notes": ["The spectrum is that of independent particles, without local fields or spin–orbit coupling. The free electrons' damping isn't calculated, but taken as 0.1 eV. The transitions between bands are smeared by 0.1 eV, and their lifetimes, which would smooth peaks and dips, are left out.", "A reflectance is a flat surface's at normal incidence, and the colour is that of its mirror reflection in daylight. They and ε are means over polarisations. The film is free-standing and has that mean ε, and the sunlight is AM1.5G. The sphere is far smaller than the wavelength, and a value for a range is a mean over photon energy.", "The lowest plasmon is taken as the first energy at which ε₁ rises through zero with an ε₂ under 2, or under 5 if that zero is sharp. The strongest peak of energy loss can lie far higher. Over 8 eV ε₁ often grazes zero, so the plasmon can be many eV wide, and another zero could have counted. Its energy hasn't been tested against measurement."], "caution": "The crystal's structure or ground state is in some doubt; see the notes after the results.", "values": {"unscreened_plasma_energy_of_free_electrons_eV": 5.67, "least_unscreened_plasma_energy_over_polarisations_eV": 3.6, "polarisation_of_plasmon_and_onset": "in the direction in which the crystal conducts best", "lowest_plasmon_eV": 15.25, "interband_onset_eV": null, "reflectance_percent": {"450 nm": 51, "550 nm": 55, "633 nm": 58, "650 nm": 59}, "permittivity_at_633_nm": {"ε1": -3.0, "ε2": 14}, "interband_ε2": {"0.5 eV": 33, "0.75 eV": 32, "1 eV": 30, "1.25 eV": 20, "1.5 eV": 17, "2 eV": 14, "3 eV": 11, "5 eV": 8.5}, "plasmonic_quality_−ε1/ε2_at_633_nm": 0.21, "colour_CIELAB": {"L*": 79, "a*": 0, "b*": 4, "C*": 4}, "sunlight_absorbed_by_an_opaque_piece_percent": 38, "daylight_through_a_10_nm_film_percent": 31, "width_of_hyperbolic_range_eV": 0.0, "absorption_of_a_small_sphere_in_water_um2_per_um3": {"400 to 700 nm": 21, "700 to 1350 nm": 4.9}, "mean_interband_ε2_from_800_to_2500_nm": 26}, "structure": {"cell": {"a": 12.719, "b": 3.267, "c": 5.579, "beta": 104.54}, "sites": [["Bi", "4i", 0.1203, 0, 0.4568], ["P", "4i", 0.1901, 0, 0.9692]], "relaxed_in": "r²SCAN+rVV10", "starting_structure": "a calculated one from the Alexandria database"}, "ground_state": {"method": "r²SCAN+rVV10", "program": "dft", "energy_above_hull_meV_per_atom": 77, "magnetic_order": "none"}, "notes_on_the_results": {"notes": ["The free electrons' plasma energy is 5.67 eV (7.0 along b, 5.9 at 37° from a and 3.6 at 52° from c). The plasmon is given for light polarised in the direction in which the crystal conducts best. That polarisation's ε₁ first rises through zero at 3.46 eV, but with an ε₂ of 5.4 that is too damped to count as a plasmon. The lowest zero that is sharp, or has little loss, is the plasmon at 15.25 eV.", "Up to 8 eV, the mean ε₂ of the transitions between bands has a local peak of 33 at 0.8 eV. For light polarised in the direction in which the crystal conducts best, the ε₂ of the transitions between bands is already over 1 at 0.3 eV, the lowest energy that is looked at, so no onset is given. A clear window, in which it stays under 1 just above the plasmon, is looked for only where the plasmon lies under 5 eV.", "At 633 nm, by axis, ε is −11 + 10i along b, −4.7 + 15i at 27° from a and 7.2 + 18i at 42° from c. Depending on the polarisation, the reflectance runs from 47 to 71%, a contrast of 24 points.", "The absorption of a small sphere of it in water has no strong, clear peak between 0.5 and 5 eV, but rises to 68 μm² per μm³ by 5 eV. The sphere's plasmon needs ε₁ near −3.5 and a small ε₂.", "From 0.64 eV to 4.91 eV, ε₁ is negative for one polarisation and positive for another, and that is the widest of several such stretches. But to count as hyperbolic it has to be larger in size than ε₂ in both, and no such range is 0.05 eV wide. Within that stretch it comes nearest at 4.68 eV, where ε is −6.6 + 7.6i at 5° from c and 5.4 + 9.1i along b.", "The remaining notes are on the crystal's structure and ground state.", "The crystal's relaxation began in space group P-1 with 4 atoms in the primitive cell, and ended within 0.03 Å of the higher symmetry of space group C2/m.", "Another structure of this formula, one built by analogy with a form of BiSb, in space group R3m, lies 15 meV per atom below the crystal."]}, "run_times": {"this_property": ["r²SCAN+rVV10 single point with independent-particle optics (4 atoms, 528 k-points, 264-point k-mesh for the optics, 53 bands, k·p interpolation between the k-points): 19 s on 16 vCPUs (AMD EPYC)."]}}